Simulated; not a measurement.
{"formula": "Sc2FeAl3", "space_group": "R-3m", "property": "magnetic moments under pressure", "method": {"name": "r²SCAN, from cells of slightly less and more volume with the shape and atoms relaxed, at 0 K", "program": "dft", "known_error": "In our tests of r²SCAN on three strongly magnetic metals, the net moment's fall with pressure was within 12% of the measured one in two of them, but three times too small in YFe₂, and in 29 crystals whose d ln m/d ln V was 1 or more, another meta-GGA found no magnetic order in half, and typically differed by a factor of two in the rest."}, "notes": ["The remaining notes are on the crystal's structure and ground state.", "r²SCAN puts the magnetic metals Cr, Fe and Co too low in energy beside many of their compounds, so one that has been made can seem unstable, most of all where that element is among its competing phases.", "r²SCAN can give a metal moments that are too large, or that the real one lacks, and can choose the wrong order."], "caution": "Some of these results are doubtful; see the notes after them.", "values": {"log_moment_slope_with_log_volume": 0.96, "hydrostatic_bulk_modulus_GPa": 97.4}, "structure": {"cell": {"a": 5.324, "c": 12.56}, "sites": [["Sc", "6c", 0, 0, 0.3734], ["Fe", "3a", 0, 0, 0], ["Al", "9d", 0.5, 0, 0.5]], "relaxed_in": "r²SCAN", "starting_structure": "a calculated one from the Alexandria database"}, "ground_state": {"method": "r²SCAN", "program": "dft", "energy_above_hull_meV_per_atom": 7, "magnetic_order": "ferromagnetic"}, "notes_on_the_results": {"notes": ["With 2% less and more volume (steps of 0.02 in ln V), and the shape and atoms relaxed, in the same magnetic order, the pressure changes by +2.02 and −1.87 GPa, which is a bulk modulus of 97.4 GPa. Each 1% of volume changes a by 0.35% and c by 0.30%.", "The integral of the spin density's size, which is 0.62 μB per atom, changes by −1.96% when squeezed and by +1.89% when stretched, so d ln m/d ln V is 0.96. The net moment changes by −0.064 and +0.062 μB per formula unit.", "Its elastic constants didn't settle whether the structure is mechanically stable, and these results are for it with its symmetry kept.", "The remaining notes are on the crystal's structure and ground state.", "The crystal lies 7 meV per atom above another structure of this formula, one built by analogy with a form of Sc₂RuAl₃, in space group P6_3/mmc."]}, "run_times": {"this_property": ["r²SCAN relaxation in a fixed cell, 5 runs (6 atoms, 1,024 k-points, spin-polarised): from 11 s (1 step) to 23 s (2 steps) on 16 vCPUs (Intel Xeon), summing to 89 s."]}}